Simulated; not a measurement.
{"material": "monolayer Bi₂Se₃ on Pt(110)", "family": "contacts to monolayer semiconductors", "design": {"channel": "Bi2Se3", "contact": "Pt", "face": "(110)"}, "system": "monolayer Bi₂Se₃ on Pt(110)", "channel": "Bi₂Se₃", "contact": "Pt", "contact_structure": "fcc", "contact_face": "(110)", "method": "One unstrained sheet on a slab of the contact, relaxed in r²SCAN+rVV10 by our DFT code, with 0.1 eV of Gaussian smearing, from a structure that the learned potential PET-MAD had chosen and relaxed. The Fermi level and the electrostatic potential are from r²SCAN+rVV10 single points in our DFT code. The work of separation is from r²SCAN+rVV10 single points on the whole and its two parts, in our DFT code. The free sheet's HSE06 band edges, from our DFT code, with spin–orbit shifts from HSE06 runs with and without the coupling in our DFT code, are placed by the electrostatic potential at the sheet's innermost atoms. The values are the cells' weighted mean. The sheet can shift the work function even of this contact's underside, so that is taken from a single point on each bare slab, with the contact's atoms left in place, in r²SCAN+rVV10 in our DFT code. The change in the vacuum level is counted from that bare underside too, so it includes any change that the sheet makes by moving the contact's top atoms. The check against measurements used spin–orbit shifts from r²SCAN+rVV10 in VASP, and wasn't repeated with the shifts that are used here.", "check_against_measurements": {"summary": "Against published spectra of 18 monolayers on clean conductors (such as those of Bruix et al.), hole barriers were 0.20 eV off (root mean square, and 0.64 at worst), and the change from one channel to another 0.13 eV off, while three monolayer transistors' electron barriers (Xing et al. and Liu et al.) were 0.16 to 0.63 eV under the calculated ones. The change from one contact to another is much less sure: in those spectra it was 0.23 eV off, no better than predicting no change (0.20), and in devices, mostly of thicker flakes that were calculated as one sheet, it was 0.34 eV off against 0.42, a gain that rests on one laboratory's series, with only 5 of 14 large calculated changes measured at half their size or more. One more measured contact gave no result, as its relaxation didn't settle. A later comparison, with one spectrum each of MoSSe, WSSe, PtTe₂, phosphorene, arsenene and PbI₂ (such as that of Sakano et al.), was worse: their hole barriers were 0.38 eV off (0.73 for phosphorene), and a change of channel 0.41 eV, against 0.73 for predicting none. Beyond those, only the dichalcogenides of Mo and W, PtSe₂, InSe and GaSe were compared. The other properties, the metallic compounds and most of the other contacts weren't.", "properties": {"electron barrier": {"bar": "missed, with an error of 0.23 eV in a change of contact in spectra, against 0.20 for predicting no change, though it met the bar in devices and, over all the spectra, for a change of channel", "least_change_taken_as_resolved": "0.45 eV"}, "hole barrier": {"bar": "missed, with an error of 0.23 eV in a change of contact in spectra, against 0.20 for predicting no change, though it met the bar in devices and, over all the spectra, for a change of channel", "least_change_taken_as_resolved": "0.45 eV"}}, "failed": {"a barrier's change between two contacts, against spectra": "an error in a change of 0.23 eV, against a bar of 0.40 and 0.20 for predicting no change, though it beat that against devices"}}, "limits": "This is an ideal, clean and static contact to an undoped sheet, unlike a metal that is evaporated straight onto one. The free sheet's edges are moved rigidly, which leaves out the contact's screening of the gap and the mixing of their states. Barriers read from transistors can be far lower. Only pure Fe, Co and Ni have spin, and no charge density wave is looked for, though a contact's free top layer can relax into one. A thin slab's work function and the change in its vacuum level swing with its thickness, and the sheet can settle differently on each slab. Here the two slabs' changes are 0.17 eV apart (3.2% of the work function).", "caution": "Some of these results are doubtful; see the notes after them.", "definitions": "The electron barrier is the sheet's conduction edge less the Fermi level, and the hole barrier the Fermi level less its valence edge. The spacing is between the two facing planes of atoms. The work of separation parts the two without letting either relax.", "free_sheet": {"structure": "quintuple layer", "lattice_A": [4.129, 4.129], "ionisation_energy_eV": 6.283, "electron_affinity_eV": 5.511}, "values": {"electron_barrier_eV": -0.657, "hole_barrier_eV": 1.429, "work_function_of_slab_underside_eV": 5.412, "vacuum_level_change_on_adding_sheet_eV": -0.464, "rigid_work_of_separation_J_per_m2": 2.219, "spacing_between_outer_planes_A": 1.934}, "cells": [{"contact_thickness": "6 planes", "contact_strains": [0.0254, -0.0384], "area_A2": 118.14, "weight": 0.5, "values": {"electron_barrier_eV": -0.67, "hole_barrier_eV": 1.442, "work_function_of_slab_underside_eV": 5.486, "vacuum_level_change_on_adding_sheet_eV": -0.55, "rigid_work_of_separation_J_per_m2": 2.247, "spacing_between_outer_planes_A": 1.924}, "largest_force_eV_per_A": 0.034, "structure_from_learned_potential": {"cell_A": [[8.259, 0.0, 0.0], [0.0, 14.305, 0.0], [0.0, 0.0, 30.159]], "symbols": ["Bi", "Bi", "Se", "Se", "Se", "Bi", "Bi", "Se", "Se", "Se", "Bi", "Bi", "Se", "Se", "Se", "Bi", "Bi", "Se", "Se", "Se", "Bi", "Bi", "Se", "Se", "Se", "Bi", "Bi", "Se", "Se", "Se", "Bi", "Bi", "Se", "Se", "Se", "Bi", "Bi", "Se", "Se", "Se", "Pt", "Pt", "Pt", "Pt", "Pt", "Pt", "Pt", "Pt", "Pt", "Pt", "Pt", "Pt", "Pt", "Pt", "Pt", "Pt", "Pt", "Pt", "Pt", "Pt", "Pt", "Pt", "Pt", "Pt", "Pt", "Pt", "Pt", "Pt", "Pt", "Pt", "Pt", "Pt", "Pt", "Pt", "Pt", "Pt", "Pt", "Pt", "Pt", "Pt", "Pt", "Pt", "Pt", "Pt", "Pt", "Pt", "Pt", "Pt", "Pt", "Pt", "Pt", "Pt", "Pt", "Pt", "Pt", "Pt", "Pt", "Pt", "Pt", "Pt", "Pt", "Pt", "Pt", "Pt", "Pt", "Pt"], "positions_A": [[6.096, 5.955, 21.546], [8.114, 6.974, 17.843], [6.127, 8.247, 19.682], [6.128, 5.693, 16.21], [8.166, 7.105, 23.142], [10.225, 5.906, 21.602], [12.289, 7.161, 17.727], [10.291, 8.25, 19.612], [10.246, 5.911, 16.227], [12.262, 7.146, 23.131], [8.149, 9.466, 21.557], [10.312, 10.76, 17.627], [8.158, 11.836, 19.595], [7.923, 8.543, 15.527], [10.264, 10.67, 23.075], [6.136, 12.967, 21.574], [8.251, 14.165, 17.723], [6.076, 15.254, 19.592], [6.158, 13.985, 15.577], [8.171, 14.082, 23.075], [12.321, 9.455, 21.54], [15.226, 11.165, 15.916], [12.278, 11.792, 19.282], [11.849, 9.372, 15.667], [14.392, 10.588, 23.159], [10.221, 12.926, 21.398], [12.369, 14.287, 17.631], [10.261, 15.348, 19.469], [10.29, 12.988, 15.915], [12.297, 14.196, 23.097], [8.146, 16.56, 21.65], [10.256, 17.842, 17.781], [8.105, 18.907, 19.714], [8.182, 16.718, 16.23], [10.215, 17.746, 23.149], [12.32, 16.54, 21.666], [14.335, 17.738, 17.8], [12.292, 19.122, 19.617], [12.178, 16.856, 15.981], [14.362, 17.718, 23.152], [7.534, 2.617, 13.912], [3.737, 1.296, 13.892], [-0.128, -0.026, 14.006], [6.784, 5.25, 13.916], [3.052, 3.889, 13.955], [6.139, 7.887, 13.982], [2.258, 6.473, 13.895], [5.196, 10.402, 14.099], [1.623, 9.157, 14.141], [4.433, 13.008, 14.103], [0.678, 11.722, 14.157], [1.489, 1.915, 12.594], [5.992, 0.639, 12.523], [2.212, 13.639, 12.64], [0.768, 4.539, 12.609], [5.28, 3.282, 12.585], [0.038, 7.185, 12.534], [4.535, 5.899, 12.616], [7.597, 9.818, 12.63], [3.779, 8.477, 12.597], [6.688, 12.307, 12.625], [2.98, 11.082, 12.647], [3.754, 1.3, 11.194], [0.0, 0.0, 11.194], [4.505, 13.004, 11.194], [3.003, 3.901, 11.194], [7.508, 2.601, 11.194], [2.252, 6.502, 11.194], [6.757, 5.202, 11.194], [1.502, 9.103, 11.194], [6.006, 7.803, 11.194], [0.751, 11.704, 11.194], [5.256, 10.404, 11.194], [6.006, 0.65, 9.726], [2.252, 13.655, 9.726], [6.757, 12.354, 9.726], [5.256, 3.251, 9.726], [1.502, 1.951, 9.726], [4.505, 5.852, 9.726], [0.751, 4.552, 9.726], [3.754, 8.453, 9.726], [0.0, 7.152, 9.726], [3.003, 11.054, 9.726], [7.508, 9.753, 9.726], [0.0, 0.0, 8.232], [4.505, 13.004, 8.232], [0.751, 11.704, 8.232], [7.508, 2.601, 8.232], [3.754, 1.3, 8.232], [6.757, 5.202, 8.232], [3.003, 3.901, 8.232], [6.006, 7.803, 8.232], [2.252, 6.502, 8.232], [5.256, 10.404, 8.232], [1.502, 9.103, 8.232], [2.252, 13.655, 7.0], [6.757, 12.354, 7.0], [3.003, 11.054, 7.0], [1.502, 1.951, 7.0], [6.006, 0.65, 7.0], [0.751, 4.552, 7.0], [5.256, 3.251, 7.0], [0.0, 7.152, 7.0], [4.505, 5.852, 7.0], [7.508, 9.753, 7.0], [3.754, 8.453, 7.0]]}, "structure_after_dft": {"cell_A": [[8.259, 0.0, 0.0], [0.0, 14.305, 0.0], [0.0, 0.0, 30.159]], "symbols": ["Bi", "Bi", "Se", "Se", "Se", "Bi", "Bi", "Se", "Se", "Se", "Bi", "Bi", "Se", "Se", "Se", "Bi", "Bi", "Se", "Se", "Se", "Bi", "Bi", "Se", "Se", "Se", "Bi", "Bi", "Se", "Se", "Se", "Bi", "Bi", "Se", "Se", "Se", "Bi", "Bi", "Se", "Se", "Se", "Pt", "Pt", "Pt", "Pt", "Pt", "Pt", "Pt", "Pt", "Pt", "Pt", "Pt", "Pt", "Pt", "Pt", "Pt", "Pt", "Pt", "Pt", "Pt", "Pt", "Pt", "Pt", "Pt", "Pt", "Pt", "Pt", "Pt", "Pt", "Pt", "Pt", "Pt", "Pt", "Pt", "Pt", "Pt", "Pt", "Pt", "Pt", "Pt", "Pt", "Pt", "Pt", "Pt", "Pt", "Pt", "Pt", "Pt", "Pt", "Pt", "Pt", "Pt", "Pt", "Pt", "Pt", "Pt", "Pt", "Pt", "Pt", "Pt", "Pt", "Pt", "Pt", "Pt", "Pt", "Pt", "Pt"], "positions_A": [[6.101, 5.932, 21.51], [8.153, 6.938, 17.796], [6.169, 8.233, 19.629], [6.141, 5.656, 16.177], [8.176, 7.094, 23.104], [10.243, 5.879, 21.558], [12.334, 7.259, 17.616], [10.289, 8.224, 19.544], [10.325, 5.928, 16.182], [12.269, 7.116, 23.086], [8.163, 9.436, 21.528], [10.312, 10.79, 17.632], [8.145, 11.825, 19.552], [7.9, 8.504, 15.503], [10.29, 10.656, 23.026], [6.139, 12.973, 21.55], [8.24, 14.157, 17.732], [6.046, 15.258, 19.615], [6.158, 13.886, 15.581], [8.179, 14.052, 23.054], [12.326, 9.439, 21.472], [15.226, 11.125, 15.894], [12.275, 11.774, 19.293], [11.809, 9.429, 15.607], [14.381, 10.556, 23.1], [10.235, 12.921, 21.362], [12.371, 14.321, 17.542], [10.217, 15.394, 19.477], [10.201, 13.027, 15.922], [12.282, 14.185, 23.036], [8.148, 16.552, 21.608], [10.262, 17.851, 17.755], [8.101, 18.857, 19.698], [8.196, 16.694, 16.195], [10.21, 17.756, 23.105], [12.318, 16.562, 21.582], [14.329, 17.692, 17.764], [12.303, 19.102, 19.583], [12.164, 16.824, 15.94], [14.337, 17.732, 23.108], [7.523, 2.616, 13.906], [3.728, 1.28, 13.861], [-0.111, -0.016, 13.998], [6.747, 5.231, 13.887], [3.029, 3.867, 13.909], [6.122, 7.865, 13.938], [2.25, 6.438, 13.853], [5.214, 10.397, 14.029], [1.584, 9.124, 14.103], [4.472, 13.014, 13.989], [0.676, 11.718, 14.136], [1.476, 1.914, 12.586], [6.001, 0.661, 12.536], [2.202, 13.635, 12.625], [0.748, 4.526, 12.597], [5.269, 3.266, 12.581], [0.033, 7.164, 12.532], [4.526, 5.871, 12.594], [7.584, 9.802, 12.605], [3.772, 8.46, 12.589], [6.727, 12.337, 12.575], [2.971, 11.07, 12.628], [3.754, 1.3, 11.173], [0.0, 0.0, 11.173], [4.505, 13.004, 11.173], [3.003, 3.901, 11.173], [7.508, 2.601, 11.173], [2.252, 6.502, 11.173], [6.757, 5.202, 11.173], [1.502, 9.103, 11.173], [6.006, 7.803, 11.173], [0.751, 11.704, 11.173], [5.256, 10.404, 11.173], [6.006, 0.65, 9.78], [2.252, 13.655, 9.78], [6.757, 12.354, 9.78], [5.256, 3.251, 9.78], [1.502, 1.951, 9.78], [4.505, 5.852, 9.78], [0.751, 4.552, 9.78], [3.754, 8.453, 9.78], [0.0, 7.152, 9.78], [3.003, 11.054, 9.78], [7.508, 9.753, 9.78], [0.0, 0.0, 8.278], [4.505, 13.004, 8.278], [0.751, 11.704, 8.278], [7.508, 2.601, 8.278], [3.754, 1.3, 8.278], [6.757, 5.202, 8.278], [3.003, 3.901, 8.278], [6.006, 7.803, 8.278], [2.252, 6.502, 8.278], [5.256, 10.404, 8.278], [1.502, 9.103, 8.278], [2.252, 13.655, 7.082], [6.757, 12.354, 7.082], [3.003, 11.054, 7.082], [1.502, 1.951, 7.082], [6.006, 0.65, 7.082], [0.751, 4.552, 7.082], [5.256, 3.251, 7.082], [0.0, 7.152, 7.082], [4.505, 5.852, 7.082], [7.508, 9.753, 7.082], [3.754, 8.453, 7.082]]}}, {"contact_thickness": "7 planes", "contact_strains": [0.0254, -0.0384], "area_A2": 118.14, "weight": 0.5, "values": {"electron_barrier_eV": -0.644, "hole_barrier_eV": 1.416, "work_function_of_slab_underside_eV": 5.337, "vacuum_level_change_on_adding_sheet_eV": -0.377, "rigid_work_of_separation_J_per_m2": 2.191, "spacing_between_outer_planes_A": 1.944}, "largest_force_eV_per_A": 0.025, "structure_from_learned_potential": {"cell_A": [[8.259, 0.0, 0.0], [0.0, 14.305, 0.0], [0.0, 0.0, 31.569]], "symbols": ["Bi", "Bi", "Se", "Se", "Se", "Bi", "Bi", "Se", "Se", "Se", "Bi", "Bi", "Se", "Se", "Se", "Bi", "Bi", "Se", "Se", "Se", "Bi", "Bi", "Se", "Se", "Se", "Bi", "Bi", "Se", "Se", "Se", "Bi", "Bi", "Se", "Se", "Se", "Bi", "Bi", "Se", "Se", "Se", "Pt", "Pt", "Pt", "Pt", "Pt", "Pt", "Pt", "Pt", "Pt", "Pt", "Pt", "Pt", "Pt", "Pt", "Pt", "Pt", "Pt", "Pt", "Pt", "Pt", "Pt", "Pt", "Pt", "Pt", "Pt", "Pt", "Pt", "Pt", "Pt", "Pt", "Pt", "Pt", "Pt", "Pt", "Pt", "Pt", "Pt", "Pt", "Pt", "Pt", "Pt", "Pt", "Pt", "Pt", "Pt", "Pt", "Pt", "Pt", "Pt", "Pt", "Pt", "Pt", "Pt", "Pt", "Pt", "Pt", "Pt", "Pt", "Pt", "Pt", "Pt", "Pt", "Pt", "Pt", "Pt", "Pt", "Pt", "Pt", "Pt", "Pt", "Pt", "Pt", "Pt", "Pt", "Pt", "Pt", "Pt"], "positions_A": [[6.096, 5.942, 22.956], [8.112, 6.958, 19.254], [6.127, 8.238, 21.09], [6.123, 5.678, 17.624], [8.166, 7.094, 24.553], [10.223, 5.893, 23.016], [12.289, 7.151, 19.134], [10.288, 8.235, 21.024], [10.244, 5.898, 17.638], [12.263, 7.127, 24.541], [8.152, 9.456, 22.966], [10.31, 10.756, 19.055], [8.159, 11.826, 21.005], [7.91, 8.534, 16.944], [10.263, 10.659, 24.488], [6.138, 12.957, 22.992], [8.253, 14.168, 19.142], [6.076, 15.246, 21.007], [6.156, 13.975, 16.998], [8.171, 14.076, 24.493], [12.32, 9.443, 22.95], [15.225, 11.162, 17.325], [12.279, 11.78, 20.711], [11.846, 9.37, 17.09], [14.392, 10.577, 24.57], [10.224, 12.918, 22.812], [12.381, 14.289, 19.044], [10.255, 15.346, 20.895], [10.286, 12.981, 17.346], [12.298, 14.184, 24.512], [8.15, 16.551, 23.068], [10.258, 17.832, 19.192], [8.107, 18.894, 21.128], [8.185, 16.71, 17.64], [10.217, 17.733, 24.568], [12.319, 16.53, 23.08], [14.337, 17.728, 19.218], [12.293, 19.112, 21.026], [12.183, 16.829, 17.407], [14.358, 17.712, 24.565], [7.518, 2.61, 15.315], [3.74, 1.298, 15.287], [-0.115, -0.028, 15.406], [6.796, 5.248, 15.318], [3.044, 3.891, 15.352], [6.128, 7.879, 15.378], [2.265, 6.475, 15.299], [5.194, 10.398, 15.506], [1.614, 9.149, 15.56], [4.434, 13.008, 15.493], [0.686, 11.721, 15.572], [1.485, 1.913, 14.036], [5.993, 0.639, 13.962], [2.21, 13.638, 14.076], [0.769, 4.537, 14.045], [5.28, 3.286, 14.021], [0.045, 7.188, 13.975], [4.542, 5.904, 14.058], [7.608, 9.82, 14.071], [3.776, 8.477, 14.034], [6.686, 12.302, 14.066], [2.974, 11.081, 14.086], [3.754, 1.3, 12.586], [0.0, 0.0, 12.586], [4.505, 13.004, 12.586], [3.003, 3.901, 12.586], [7.508, 2.601, 12.586], [2.252, 6.502, 12.586], [6.757, 5.202, 12.586], [1.502, 9.103, 12.586], [6.006, 7.803, 12.586], [0.751, 11.704, 12.586], [5.256, 10.404, 12.586], [6.006, 0.65, 11.158], [2.252, 13.655, 11.158], [6.757, 12.354, 11.158], [5.256, 3.251, 11.158], [1.502, 1.951, 11.158], [4.505, 5.852, 11.158], [0.751, 4.552, 11.158], [3.754, 8.453, 11.158], [0.0, 7.152, 11.158], [3.003, 11.054, 11.158], [7.508, 9.753, 11.158], [0.0, 0.0, 9.735], [4.505, 13.004, 9.735], [0.751, 11.704, 9.735], [7.508, 2.601, 9.735], [3.754, 1.3, 9.735], [6.757, 5.202, 9.735], [3.003, 3.901, 9.735], [6.006, 7.803, 9.735], [2.252, 6.502, 9.735], [5.256, 10.404, 9.735], [1.502, 9.103, 9.735], [2.252, 13.655, 8.221], [6.757, 12.354, 8.221], [3.003, 11.054, 8.221], [1.502, 1.951, 8.221], [6.006, 0.65, 8.221], [0.751, 4.552, 8.221], [5.256, 3.251, 8.221], [0.0, 7.152, 8.221], [4.505, 5.852, 8.221], [7.508, 9.753, 8.221], [3.754, 8.453, 8.221], [4.505, 13.004, 7.0], [0.751, 11.704, 7.0], [5.256, 10.404, 7.0], [3.754, 1.3, 7.0], [0.0, 0.0, 7.0], [3.003, 3.901, 7.0], [7.508, 2.601, 7.0], [2.252, 6.502, 7.0], [6.757, 5.202, 7.0], [1.502, 9.103, 7.0], [6.006, 7.803, 7.0]]}, "structure_after_dft": {"cell_A": [[8.259, 0.0, 0.0], [0.0, 14.305, 0.0], [0.0, 0.0, 31.569]], "symbols": ["Bi", "Bi", "Se", "Se", "Se", "Bi", "Bi", "Se", "Se", "Se", "Bi", "Bi", "Se", "Se", "Se", "Bi", "Bi", "Se", "Se", "Se", "Bi", "Bi", "Se", "Se", "Se", "Bi", "Bi", "Se", "Se", "Se", "Bi", "Bi", "Se", "Se", "Se", "Bi", "Bi", "Se", "Se", "Se", "Pt", "Pt", "Pt", "Pt", "Pt", "Pt", "Pt", "Pt", "Pt", "Pt", "Pt", "Pt", "Pt", "Pt", "Pt", "Pt", "Pt", "Pt", "Pt", "Pt", "Pt", "Pt", "Pt", "Pt", "Pt", "Pt", "Pt", "Pt", "Pt", "Pt", "Pt", "Pt", "Pt", "Pt", "Pt", "Pt", "Pt", "Pt", "Pt", "Pt", "Pt", "Pt", "Pt", "Pt", "Pt", "Pt", "Pt", "Pt", "Pt", "Pt", "Pt", "Pt", "Pt", "Pt", "Pt", "Pt", "Pt", "Pt", "Pt", "Pt", "Pt", "Pt", "Pt", "Pt", "Pt", "Pt", "Pt", "Pt", "Pt", "Pt", "Pt", "Pt", "Pt", "Pt", "Pt", "Pt", "Pt"], "positions_A": [[6.095, 5.925, 22.933], [8.147, 6.933, 19.21], [6.156, 8.217, 21.051], [6.124, 5.678, 17.587], [8.169, 7.087, 24.526], [10.233, 5.875, 22.986], [12.308, 7.242, 19.046], [10.27, 8.213, 20.984], [10.313, 5.904, 17.593], [12.263, 7.101, 24.515], [8.152, 9.433, 22.94], [10.312, 10.781, 19.055], [8.135, 11.817, 20.974], [7.908, 8.508, 16.921], [10.276, 10.642, 24.45], [6.133, 12.963, 22.967], [8.244, 14.163, 19.133], [6.054, 15.259, 21.015], [6.146, 13.892, 16.992], [8.169, 14.044, 24.475], [12.313, 9.426, 22.899], [15.228, 11.134, 17.284], [12.269, 11.753, 20.726], [11.808, 9.41, 17.038], [14.369, 10.559, 24.518], [10.222, 12.909, 22.786], [12.384, 14.324, 18.994], [10.219, 15.382, 20.906], [10.239, 13.005, 17.327], [12.276, 14.172, 24.457], [8.146, 16.551, 23.038], [10.256, 17.847, 19.182], [8.097, 18.853, 21.125], [8.197, 16.692, 17.613], [10.208, 17.738, 24.536], [12.311, 16.551, 23.008], [14.321, 17.714, 19.177], [12.3, 19.086, 21.014], [12.162, 16.791, 17.376], [14.334, 17.718, 24.535], [7.529, 2.618, 15.3], [3.736, 1.29, 15.248], [-0.117, -0.019, 15.376], [6.746, 5.231, 15.282], [3.027, 3.875, 15.297], [6.124, 7.869, 15.346], [2.248, 6.448, 15.246], [5.205, 10.39, 15.443], [1.585, 9.132, 15.514], [4.452, 13.008, 15.385], [0.687, 11.728, 15.546], [1.477, 1.919, 14.001], [5.995, 0.658, 13.945], [2.197, 13.635, 14.031], [0.748, 4.533, 14.012], [5.272, 3.268, 13.999], [0.034, 7.168, 13.947], [4.527, 5.877, 14.015], [7.593, 9.803, 14.025], [3.776, 8.462, 14.003], [6.72, 12.324, 13.996], [2.966, 11.067, 14.038], [3.754, 1.3, 12.572], [0.0, 0.0, 12.572], [4.505, 13.004, 12.572], [3.003, 3.901, 12.572], [7.508, 2.601, 12.572], [2.252, 6.502, 12.572], [6.757, 5.202, 12.572], [1.502, 9.103, 12.572], [6.006, 7.803, 12.572], [0.751, 11.704, 12.572], [5.256, 10.404, 12.572], [6.006, 0.65, 11.161], [2.252, 13.655, 11.161], [6.757, 12.354, 11.161], [5.256, 3.251, 11.161], [1.502, 1.951, 11.161], [4.505, 5.852, 11.161], [0.751, 4.552, 11.161], [3.754, 8.453, 11.161], [0.0, 7.152, 11.161], [3.003, 11.054, 11.161], [7.508, 9.753, 11.161], [0.0, 0.0, 9.778], [4.505, 13.004, 9.778], [0.751, 11.704, 9.778], [7.508, 2.601, 9.778], [3.754, 1.3, 9.778], [6.757, 5.202, 9.778], [3.003, 3.901, 9.778], [6.006, 7.803, 9.778], [2.252, 6.502, 9.778], [5.256, 10.404, 9.778], [1.502, 9.103, 9.778], [2.252, 13.655, 8.279], [6.757, 12.354, 8.279], [3.003, 11.054, 8.279], [1.502, 1.951, 8.279], [6.006, 0.65, 8.279], [0.751, 4.552, 8.279], [5.256, 3.251, 8.279], [0.0, 7.152, 8.279], [4.505, 5.852, 8.279], [7.508, 9.753, 8.279], [3.754, 8.453, 8.279], [4.505, 13.004, 7.07], [0.751, 11.704, 7.07], [5.256, 10.404, 7.07], [3.754, 1.3, 7.07], [0.0, 0.0, 7.07], [3.003, 3.901, 7.07], [7.508, 2.601, 7.07], [2.252, 6.502, 7.07], [6.757, 5.202, 7.07], [1.502, 9.103, 7.07], [6.006, 7.803, 7.07]]}}], "notes_on_the_results": {"notes": ["in the first cell, the atoms of the sheet's lowest plane lie from 1.54 to 2.23 Å over the contact's top plane, and the barriers are means over places that differ by up to 0.32 eV", "in the second cell, the atoms of the sheet's lowest plane lie from 1.56 to 2.25 Å over the contact's top plane, and the barriers are means over places that differ by up to 0.34 eV", "in the slab's own method the sheet's conduction edge lies at −0.15 eV from the Fermi level, so with 0.1 eV of smearing electrons enter that band and hold the Fermi level there; the electron barrier uses HSE06's edge with its spin–orbit shift, which lies at −0.51 eV from that one", "a negative electron barrier means that there is none, and its size is overstated, by up to 0.51 eV, since in the slab's own method, which has no spin–orbit coupling, that band begins to fill so much later", "a bond in the sheet has changed by over 10%, so the barriers only say where the free sheet's edges would lie"]}, "run_times": ["starting structure from the learned potential PET-MAD, 2 runs (106 to 117 atoms): 91 to 128 s each on 16 vCPUs (AMD EPYC, Intel Xeon).", "r²SCAN+rVV10 relaxation in our DFT code, 2 runs (106 to 117 atoms): 1,061 to 1,253 s each on 60 vCPUs (Intel Xeon).", "r²SCAN+rVV10 single point in our DFT code, 2 runs (106 to 117 atoms): 322 to 430 s each on 60 vCPUs (AMD EPYC).", "r²SCAN+rVV10 single points on the whole and its two parts in our DFT code, 2 runs (106 to 117 atoms): 240 to 282 s each on 60 vCPUs (AMD EPYC).", "single point in r²SCAN+rVV10, in our DFT code, 2 runs (66 to 77 atoms): 421 to 533 s each on 16 vCPUs (Intel Xeon).", "HSE06 run on the free sheet of Bi₂Se₃ for its spin–orbit shifts, without the coupling, started from r²SCAN, in our DFT code (5 atoms): 58 s on 16 vCPUs (Intel Xeon).", "HSE06 run on the free sheet of Bi₂Se₃ for its spin–orbit shifts, with the coupling, started from r²SCAN, in our DFT code (5 atoms): 725 s on 16 vCPUs (Intel Xeon)."]}